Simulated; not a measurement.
{"formula": "La2MnN3", "space_group": "P1", "property": "plasma frequency and Fermi velocity", "method": {"name": "r²SCAN", "program": "The DFT code and BoltzTraP2 26.3.1", "known_error": "In our tests on 28 metals, its plasma frequencies missed the measured ones by 13% in the median and were mostly too high, most of all in the magnets Fe and FeSn, at 1.7 and 2.6 times the measured."}, "notes": ["BoltzTraP2 interpolated the bands from 893 irreducible k-points. The sums over the Fermi surface are at 300 K, without spin–orbit coupling. The plasma frequency is Drude's, unscreened. All electrons are taken to have one mean free path λ, which isn't calculated. Correlations that make electrons heavier are left out.", "These are the figures of the magnetic order that is given, and can change much with that order.", "The remaining notes are on the crystal's structure and ground state.", "r²SCAN can give a metal moments that are too large, or that the real one lacks, and can choose the wrong order."], "caution": "Some of these results are doubtful; see the notes after them.", "structure": {"cell": {"a": 5.51, "b": 6.171, "c": 12.059, "alpha": 88.31, "beta": 86.34, "gamma": 63.71}, "sites": [["La", "1a", 0, 0, 0], ["La", "1a", 0.0623, 0.8098, 0.3008], ["La", "1a", 0.1856, 0.6155, 0.7128], ["La", "1a", 0.3832, 0.1917, 0.226], ["La", "1a", 0.484, 0.9992, 0.7918], ["La", "1a", 0.6062, 0.8147, 0.4956], ["La", "1a", 0.68, 0.6153, 0.0796], ["La", "1a", 0.9131, 0.1953, 0.5685], ["Mn", "1a", 0.302, 0.3992, 0.981], ["Mn", "1a", 0.3356, 0.41, 0.475], ["Mn", "1a", 0.7536, 0.4052, 0.3179], ["Mn", "1a", 0.7784, 0.3985, 0.8127], ["N", "1a", 0.0297, 0.4157, 0.3971], ["N", "1a", 0.0353, 0.4075, 0.8997], ["N", "1a", 0.1741, 0.7652, 0.5192], ["N", "1a", 0.175, 0.6008, 0.1058], ["N", "1a", 0.3822, 0.2104, 0.6165], ["N", "1a", 0.4509, 0.5723, 0.8973], ["N", "1a", 0.5032, 0.0676, 0.0135], ["N", "1a", 0.5615, 0.757, 0.2723], ["N", "1a", 0.6671, 0.1655, 0.3951], ["N", "1a", 0.707, 0.6065, 0.687], ["N", "1a", 0.8755, 0.2167, 0.1789], ["N", "1a", 0.916, 0.0597, 0.7835]], "relaxed_in": "r²SCAN", "starting_structure": "a calculated one from the Alexandria database"}, "values": {"plasma_frequency_eV": 0.94, "rms_fermi_velocity_1e5_m_per_s": 2.04, "resistivity_times_mean_free_path_1e-16_ohm_m2": 127, "lowest_plasma_frequency_eV": 0.17, "highest_plasma_frequency_eV": 1.55, "resistivity_times_mean_free_path_along_best_axis_1e-16_ohm_m2": 50.9, "resistivity_times_mean_free_path_along_worst_axis_1e-16_ohm_m2": null, "spin_polarisation_of_current_percent": 100}, "ground_state": {"method": "r²SCAN", "program": "dft", "energy_above_hull_meV_per_atom": 9, "magnetic_order": "ferrimagnetic"}, "notes_on_the_results": {"notes": ["The plasma frequency is 1.55 eV at 2° from a, 0.49 at 3° from the normal to the ac plane and 0.17 normal to the ab plane, with a root mean square of 0.94.", "The resistivity times λ is 50.9 × 10⁻¹⁶ Ω m² at 2° from a, 278 at 2° from the normal to the ac plane and 3500 normal to the ab plane, with a harmonic mean of 127. A product of over 999 isn't given as a value, since it is only rough, and the k-mesh's noise can make it far too low.", "The mean plasma frequency is 0.94 eV for the majority spin and 0.01 eV for the minority spin, which add in squares. In these sums the two spins have 0.13 and 0.00 states per eV and atom. With one relaxation time, the current's spin polarisation is 100%, in favour of the majority spin.", "A plasma frequency under 0.2 eV may be mostly the k-mesh's noise.", "The remaining notes are on the crystal's structure and ground state.", "The crystal's relaxation began in space group C2/c with 24 atoms in the primitive cell, and didn't keep that symmetry.", "The crystal lies 9 meV per atom above another structure of this formula, one built by analogy with a form of Ce₂MnN₃, in space group Immm.", "Against the structure on which the magnetic orders were first compared, the lowest one's relaxation shifts atoms by up to 0.20 Å."]}, "run_times": {"this_property": ["r²SCAN single point with band energies, 7 runs (24 atoms, 240 k-points, spin-polarised): from 3.0 min (bands at 114 k-points) to 10 min (bands at 297 k-points) on 16 vCPUs, summing to 36 min.", "BoltzTraP2, band interpolation and Boltzmann transport, 3 runs (24 atoms, 10 bands): from 3 s (114 irreducible k-points) to 6 s (893 irreducible k-points) on 4 vCPUs (AMD EPYC), summing to 12 s.", "Together these used 9.7 vCPU-hours."]}}